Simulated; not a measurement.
{"formula": "C30H36N2O2", "space_group": "P-1", "property": "relaxed structure and formation energy", "method": {"name": "r²SCAN+rVV10", "program": "dft", "known_error": "On molecular and organic crystals with hydrogen in our tests, none with a Hubbard U, it put 14 formation energies 0.1 eV per atom below their measured enthalpies, and made volumes 5% too small, on average. Its competing phases and elements may have used any of our builds. Put on one zero, their energies agreed within 0.13 meV per atom in nine of ten, but about one magnetic run in fifty ended in another state."}, "notes": ["The hull is built from a list of measured and predicted phases of these elements, in the same method. Most of those were relaxed by a learned potential and then loosely by DFT, which in a few left the potential's cell as it was.", "The formation energy leaves out zero-point energy, which matters with so much hydrogen, and in our tests those of compounds rich in N–H bonds lay 0.06 to 0.19 eV per atom below their measured enthalpies.", "The cohesive energy is relative to free atoms, and not to free molecules.", "An organic compound can lie far above the hull and still keep, since its bonds change only over high barriers.", "The groups are judged by their atoms' distances, and leave out bonds to metals.", "A label such as C1 counts that element's sites, in the structure's order.", "The formation energy is relative to graphite, H₂ molecules, O₂ molecules and N₂ molecules.", "Our list of phases has no other structure of this formula, so none was compared.", "In a crystal of molecules, the gap in r²SCAN+rVV10 was typically 35 to 45% narrower than by G₀W₀ in our tests."], "values": {"formation_energy_eV_per_atom": -0.146, "energy_above_hull_meV_per_atom": 109, "cohesive_energy_eV_per_atom": 4.87, "band_gap_eV": 2.6, "gap_is_direct": false, "least_direct_gap_eV": 2.73, "density_g_per_cm3": 1.31, "volume_Å3_per_atom": 8.25, "magnetic_order": "none", "covalent_groups_of_non_metals_per_formula_unit": {"C30H36N2O2": 1}, "dimensions_of_bonding": 0, "is_polar": false, "nearest_neighbours_Å": {"H–N": 1.02, "C–H": 1.08, "C–O": 1.24, "C–C": 1.38}, "neighbours": {"C1, C3, C6, C8, C12 and C13": "1 H at 1.08 to 1.09 Å and 2 C at 1.38 to 1.40 Å (C–C–C 119 to 122°)", "C2 and C7": "3 C at 1.39 to 1.51 Å", "C4": "1 O at 1.24 Å, 1 N at 1.36 Å and 1 C at 1.49 Å", "C5": "2 C at 1.39 and 1.40 Å and 1 N at 1.41 Å", "C9, C10, C14 and C15": "2 H at 1.09 to 1.10 Å (105 to 106° apart) and 2 C at 1.51 to 1.53 Å (C–C–C 113 to 116°)", "C11": "3 H at 1.09 Å and 1 C at 1.52 Å", "H1, H2, H3, H4, H5, H6, H7, H9, H10, H11, H12, H13, H14, H15, H16, H17 and H18": "1 C at 1.08 to 1.10 Å", "H8": "1 N at 1.02 Å, facing 1 O at 2.09 Å (N–H···O 159°)", "O": "1 C at 1.24 Å", "N": "1 H at 1.02 Å and 2 C at 1.36 and 1.41 Å (C–N–C 127°)"}, "lowest_mixture_of_other_formulas": [{"formula": "CH4", "space_group": "I-43m", "share_of_atoms": 0.464, "formation_energy_eV_per_atom": -0.258, "structure_is_from": "the Materials Project"}, {"formula": "C", "share_of_atoms": 0.336}, {"formula": "NH3·H2O", "space_group": "Pbca", "share_of_atoms": 0.2, "formation_energy_eV_per_atom": -0.675}], "energy_above_that_mixture_meV_per_atom": 109}, "structure": {"cell": {"a": 5.247, "b": 6.583, "c": 16.885, "alpha": 87.02, "beta": 82.76, "gamma": 89.08}, "sites": [["C", "2i", 0.025, 0.0914, 0.2619], ["C", "2i", 0.0315, 0.8209, 0.0462], ["C", "2i", 0.0496, 0.2755, 0.2179], ["C", "2i", 0.0816, 0.6343, 0.096], ["C", "2i", 0.1307, 0.6694, 0.8336], ["C", "2i", 0.1725, 0.159, 0.9995], ["C", "2i", 0.1728, 0.0439, 0.7442], ["C", "2i", 0.2029, 0.9811, 0.0448], ["C", "2i", 0.1867, 0.2443, 0.6967], ["C", "2i", 0.2741, 0.4081, 0.4132], ["C", "2i", 0.2714, 0.2062, 0.4613], ["C", "2i", 0.3316, 0.8013, 0.8399], ["C", "2i", 0.3506, 0.986, 0.7963], ["C", "2i", 0.4557, 0.3305, 0.6742], ["C", "2i", 0.4572, 0.5308, 0.6245], ["H", "2i", 0.0774, 0.1653, 0.4881], ["H", "2i", 0.0667, 0.3568, 0.7302], ["H", "2i", 0.098, 0.2268, 0.6421], ["H", "2i", 0.1645, 0.0522, 0.3026], ["H", "2i", 0.1477, 0.4001, 0.3666], ["H", "2i", 0.2065, 0.3754, 0.2236], ["H", "2i", 0.1931, 0.5284, 0.4517], ["H", "2i", 0.2997, 0.435, 0.8938], ["H", "2i", 0.3067, 0.282, 1.0011], ["H", "2i", 0.3599, 0.9638, 0.0804], ["H", "2i", 0.3463, 0.0834, 0.4234], ["H", "2i", 0.3925, 0.2111, 0.5094], ["H", "2i", 0.3339, 0.5186, 0.5771], ["H", "2i", 0.372, 0.6516, 0.662], ["H", "2i", 0.424, 0.7818, 0.3595], ["H", "2i", 0.4534, 0.6465, 0.272], ["H", "2i", 0.4733, 0.7565, 0.879], ["H", "2i", 0.5074, 0.0863, 0.8031], ["O", "2i", 0.3002, 0.5929, 0.1125], ["N", "2i", 0.1261, 0.4832, 0.8789]], "relaxed_in": "r²SCAN+rVV10", "before_relaxation": {"source": "a measured one from the Crystallography Open Database", "space_group": "P-1", "cell": {"a": 5.349, "b": 6.651, "c": 17.143, "alpha": 85.88, "beta": 82.61, "gamma": 88.9}, "sites": [["C", "2i", 0.0078, 0.0934, 0.2581], ["C", "2i", 0.0306, 0.8262, 0.0447], ["C", "2i", 0.0342, 0.2754, 0.2143], ["C", "2i", 0.0768, 0.6368, 0.0949], ["C", "2i", 0.1381, 0.6677, 0.8379], ["C", "2i", 0.169, 0.156, 0.9966], ["C", "2i", 0.1853, 0.0395, 0.748], ["C", "2i", 0.1991, 0.9821, 0.0414], ["C", "2i", 0.2027, 0.2404, 0.7003], ["C", "2i", 0.2703, 0.4096, 0.4108], ["C", "2i", 0.2708, 0.2076, 0.4579], ["C", "2i", 0.3342, 0.7959, 0.8437], ["C", "2i", 0.3563, 0.9797, 0.8007], ["C", "2i", 0.467, 0.3218, 0.6745], ["C", "2i", 0.4677, 0.5232, 0.6265], ["H", "2i", 0.1003, 0.1666, 0.475], ["H", "2i", 0.1073, 0.3392, 0.7312], ["H", "2i", 0.1215, 0.228, 0.6534], ["H", "2i", 0.1235, 0.0581, 0.2929], ["H", "2i", 0.1635, 0.4012, 0.3695], ["H", "2i", 0.1666, 0.36, 0.2195], ["H", "2i", 0.1979, 0.5108, 0.4453], ["H", "2i", 0.251, 0.441, 0.8956], ["H", "2i", 0.2833, 0.2606, 0.9944], ["H", "2i", 0.3351, 0.968, 0.0703], ["H", "2i", 0.3551, 0.1088, 0.4254], ["H", "2i", 0.3573, 0.2194, 0.503], ["H", "2i", 0.3616, 0.5134, 0.5851], ["H", "2i", 0.3946, 0.6253, 0.6605], ["H", "2i", 0.4359, 0.7755, 0.3567], ["H", "2i", 0.4509, 0.6626, 0.279], ["H", "2i", 0.4532, 0.7576, 0.8771], ["H", "2i", 0.4869, 0.0651, 0.8069], ["O", "2i", 0.288, 0.5991, 0.1136], ["N", "2i", 0.1264, 0.4813, 0.8838]]}}, "measured": ["Measured at 173 K: a = 5.349 Å, b = 6.651 Å, c = 17.143 Å, α = 85.88°, β = 82.61° and γ = 88.90° (Zhang et al., Crystal Growth & Design, 2015; COD 4513700). The relaxed volume is 4.2% smaller. In the measured cell, the relaxed fractional coordinates put every atom but H within 0.12 Å of its measured place, and every H within 0.30 Å. A measured place of H is often rough, above all where it was found with X-rays, which hardly see H and put it too near the atom that it is bonded to."], "notes_on_the_results": {"notes": ["DFT reaches this structure both by itself and after a learned potential has taken the relaxation's first steps. No distortion of lower symmetry was looked for, except any that an order of spins or orbitals brings, so the crystal may be unstable against one.", "The strongest bonds, judged by their lengths, form separate C₃₀H₃₆O₂N₂ groups, and the shortest contact between those is H–O at 2.09 Å. Between atoms other than H it is O–N at 3.06 Å.", "No moments survive from a start with parallel spins.", "The band gap is indirect, from the zone-boundary point k = (0, 0, 0.5) to the zone-boundary point k = (0.5, 0, 0.5). The least direct gap lies at the zone-boundary point k = (0.5, 0, 0). Here k is in the reciprocal axes of the conventional cell."]}, "run_times": {"relaxation_and_ground_state": ["The learned potential PET-MAD, first guess at the structure, which DFT may not use (70 atoms): 51 s on 4 vCPUs (AMD EPYC).", "r²SCAN+rVV10 single point, 2 runs (70 atoms, 18 k-points, spin-polarised): 11 to 15 s each on 16 vCPUs (AMD EPYC).", "r²SCAN+rVV10 relaxation, 5 runs (70 atoms): from 10 s (12 k-points, 5 steps) to 30 s (18 k-points, 14 steps) on 16 vCPUs, summing to 1.7 min.", "r²SCAN+rVV10 single point with band energies, 2 runs (70 atoms, 24 k-points): 20 s (bands at 51 k-points) and 23 s (bands at 82 k-points) on 16 vCPUs (AMD EPYC).", "Together these used 49 vCPU-minutes."]}}